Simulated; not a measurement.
{"formula": "C8H14N2O9", "space_group": "P2_1", "property": "refractive index and optical absorption", "method": {"name": "r²SCAN+rVV10 by independent particles, moved to HSE06's gap, without excitons, local fields, phonons or spin–orbit coupling", "program": "dft", "known_error": "In our tests on three crystals of molecules or rare-gas atoms the refractive index was 6 to 9% too high, partly because their relaxed cells are denser than the measured ones."}, "notes": ["Local fields, which are strong in a molecule or a molecular ion, would lower the index most along its bonds, and can halve the birefringence, though they hardly changed a carbonate's.", "The onsets rest on HSE06's gap, which is too narrow in such crystals, and leave out excitons, which lower a real edge and so take back much of that error, or reverse it. In our two tests, that gap lay 0.3 and 0.4 eV above the measured edge of absorption.", "Coordinates of k are in the reciprocal axes of the conventional cell.", "The remaining notes are on the crystal's structure and ground state.", "In a crystal of molecules, the gap in r²SCAN+rVV10 was typically 35 to 45% narrower than by G₀W₀ in our tests."], "values": {"refractive_index_at_long_wavelengths": 1.6, "electronic_permittivity": 2.57, "refractive_index_at_589_nm": 1.62, "refractive_index_at_589_nm_by_polarisation": {"at 40° from a": 1.55, "at 44° from c": 1.64, "along b": 1.67}, "birefringence_at_long_wavelengths": 0.116, "birefringence_at_589_nm": 0.122, "abbe_number": 61, "onset_of_direct_absorption_at_1_per_μm_eV": 6.27, "onset_above_band_gap_eV": 0.14, "onset_of_direct_absorption_at_10_per_μm_eV": 6.91, "direct_absorption_at_589_nm_per_μm": 0, "efficiency_of_an_ideal_solar_cell_0.5_μm_thick_by_direct_absorption_percent": 0.0}, "structure": {"cell": {"a": 5.026, "b": 9.253, "c": 11.549, "beta": 93.79}, "sites": [["C", "2a", 0.0099, -0.0054, 0.1934], ["C", "2a", 0.0429, 0.9592, 0.6903], ["C", "2a", 0.0724, 0.5, 0.0191], ["C", "2a", 0.1065, 0.3681, 0.5146], ["C", "2a", 0.1245, 0.8952, 0.5764], ["C", "2a", 0.1463, 0.9865, 0.0772], ["C", "2a", 0.2223, 0.0177, 0.2912], ["C", "2a", 0.2888, 0.992, 0.7677], ["H", "2a", 0.0711, 0.5569, 0.3298], ["H", "2a", 0.0778, 0.3815, 0.2651], ["H", "2a", 0.0897, 0.391, 0.7929], ["H", "2a", 0.214, 0.7037, 0.6696], ["H", "2a", 0.2271, 0.6892, 0.5264], ["H", "2a", 0.2427, 0.8811, 0.0713], ["H", "2a", 0.2577, 0.9707, 0.5358], ["H", "2a", 0.2518, 0.1816, 0.0355], ["H", "2a", 0.3296, 0.598, 0.8519], ["H", "2a", 0.3962, 0.4061, 0.0865], ["H", "2a", 0.3249, 0.1916, 0.6979], ["H", "2a", 0.4747, 0.7682, 0.6044], ["H", "2a", 0.4232, 0.6403, 0.1949], ["H", "2a", 0.471, 0.4338, 0.6261], ["O", "2a", 0.0959, 0.6077, 0.0801], ["O", "2a", 0.0842, 0.2647, 0.5819], ["O", "2a", 0.1652, 0.613, 0.8031], ["O", "2a", 0.2356, 0.3898, 0.0238], ["O", "2a", 0.2224, 0.1239, 0.3543], ["O", "2a", 0.2971, 0.4583, 0.5177], ["O", "2a", 0.3394, 0.0954, 0.0683], ["O", "2a", 0.4006, 0.9146, 0.3007], ["O", "2a", 0.3776, 0.8955, 0.8357], ["N", "2a", 0.2722, 0.7569, 0.5958], ["N", "2a", 0.4065, 0.1183, 0.7559]], "relaxed_in": "r²SCAN+rVV10", "starting_structure": "a measured one from the Crystallography Open Database"}, "ground_state": {"method": "r²SCAN+rVV10", "program": "dft", "energy_above_hull_meV_per_atom": 132, "magnetic_order": "none"}, "notes_on_the_results": {"notes": ["Every transition is moved up by 1.33 eV, which makes the least direct gap 6.26 eV, as in HSE06. The band gap in HSE06 is 6.13 eV, and without phonons nothing is absorbed between the two.", "The transition across r²SCAN+rVV10's least direct gap, at a point near k = (0.29, 0, −0.5), is weak: its Kane energy 2|p|²/m is 0.08 eV, as a mean over polarisations. The first transition at that point whose mean Kane energy is 1 eV or more lies 1.63 eV higher.", "Some polarisation reaches 1 per μm at 6.26 eV, and at 6.74 eV all of them do, a spread of 0.48 eV. The first polarisation lies at 19° from c and the last at 7° from a, 82° apart.", "Up to 13 eV, the mean ε₂, smoothed by 0.1 eV, has peaks of 2.3 at 8.1 eV and 1.5 at 9.1 eV.", "The remaining notes are on the crystal's structure and ground state.", "Its volume ends 8% smaller than in the measured structure from which it began. The calculation leaves out thermal and zero-point expansion."]}, "run_times": {"this_property": ["HSE06 single point with band energies (66 atoms, 12 k-points, bands at 8 k-points): 62 s on 16 vCPUs (Intel Xeon).", "r²SCAN+rVV10 single point with independent-particle optics (66 atoms, 45 k-points, 252 bands, k·p interpolation between the k-points): 43 s on 16 vCPUs (AMD EPYC).", "r²SCAN+rVV10 single point with independent-particle optics (66 atoms, 45 k-points, 1 k-point for the optics, 100 empty bands): 31 s on 16 vCPUs (AMD EPYC).", "Together these used 36 vCPU-minutes."]}}